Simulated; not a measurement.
{"formula": "InN", "crystal": "InN", "space_group": "P6_3mc", "property": "how much a point defect lowers the lattice thermal conductivity", "of": {"defect": "a vacancy on In's site", "site": "2b (0.3333, 0.6667, -0.0022)", "charge": -3, "unpaired_electrons": 0, "masses_amu": {"In": 114.8}, "1e20_per_cm3_as_percent_of_the_atoms": 0.16}, "series": ["Defects on In's site in InN, at a charge of −3, as scatterers of heat", "A vacancy on In's site in InN, at each charge, as a scatterer of heat", "A vacancy on In's site in different crystals, at a charge of −3, as a scatterer of heat"], "method": {"programs": "VASP 6.6.1 for the forces, phono3py 4.13 for three-phonon scattering and the Boltzmann equation, FourPhonon 1.3 for four-phonon scattering, and our own scripts for the sum over the three lowest branches, isotope scattering (by Tamura's formula), relaxations, force constants and T-matrix", "steps": ["The defect was relaxed in r²SCAN from only 3 starting structures, which ended within 0.01 eV of each other, and the lowest was kept, so a lower structure may have been missed. Its charge and spin were chosen to give a closed shell, and we haven't checked that this charge is the stable one at any Fermi level.", "It was relaxed in r²SCAN in supercells of 72 and 192 sites, and from r²SCAN's structure in HSE06 and in PBEsol in 72, each at that method's own lattice constants, in a uniform background charge. Since one k-point can distort a defect in the small supercell, r²SCAN relaxed it there with 3 symmetric ones, and the force that one alone then leaves was taken out of the other two methods' relaxations. Its distances and stretching constants are given for the large supercell in r²SCAN, and for the small one in the other two.", "In each of those, force constants were calculated for the first neighbours of the vacant site, and for any far-moved or spin-bearing atoms and their neighbours, by moves of ±0.02 Å, with symmetry used for equivalent atoms. In r²SCAN's small supercell that was done for the nearest 17 atoms, out to about the second neighbours, and every method takes the outer ones' part from there. HSE06 and PBEsol take the change from the small supercell to the large one from r²SCAN. Further out, to about 10 Å, the change in the force constants comes from the defect's strain and the pure crystal's third-order constants.", "Each phonon's rate of scattering is the T-matrix's, which holds to all orders for one defect in an endless crystal (after Mingo and others, 2010). It's averaged over the defect's orientations, multiplied by the concentration, and added to the phonon's other rates. A rate that is given for a frequency is a weighted mean over the phonons within about 12% of it, each scaled to it as the fourth power (or within about 20% and as the square, for the pure crystal's). So near a sharp resonance it can be far from the rate at that very frequency. Mass and bonds interfere, so their separate parts don't add up to the whole. A resonance here is a frequency at which one scattering channel's phase shift rises through an odd multiple of π/2, where that channel scatters as strongly as it can. It may be sharp or very broad, and is counted only if the shift goes on by at least 0.1π before it falls back. The shifts are found with the crystal's spectrum smoothed over about 0.2% of its highest frequency, so a resonance that needs a sharper feature of that spectrum, such as a flat band's edge, isn't counted. In 200 tests on coarser grids of frequencies and wavevectors, 96% gave the same result within 3%. In the others the lowest resonance moved by up to 60%, or was found on only one grid.", "The pure crystal was relaxed in each method, at 0 K and with no thermal expansion. HSE06's was relaxed in r²SCAN with the hybrid's change in the forces and stress added, as found in a supercell of 72 atoms.", "Its harmonic force constants come from moving each atom by ±0.02 Å, in r²SCAN in a supercell of 192 atoms. HSE06's and PBEsol's are those, plus the method's own difference from r²SCAN in 72 atoms. Each supercell has one k-point, away from Γ, and a cutoff of 420 eV. The dipoles' long-range part has VASP's Born charges in PBEsol, and the electronic permittivity in HSE06 from our DFT code. It's multiplied by 1.08 in HSE06 and 0.89 in PBEsol, as fitted to their distant force constants.", "Its third- and fourth-order constants were fitted to the forces in small, randomly shaken supercells, in r²SCAN and in PBEsol. HSE06 has no fit of its own. It takes r²SCAN's, with the third order multiplied by 1.02, the ratio of the two methods' cubic forces in one shaken supercell.", "The conductivity is the lattice's alone, with three-phonon, four-phonon and natural isotope scattering, and is a mean over directions unless one is named. Relaxation times were summed over a mesh of 10,625 wavevectors, except in the three lowest branches, which our own script summed over 6,000 distinct ones that crowd towards Γ. There the three- and four-phonon rates are interpolated, with the three-phonon ones near Γ calculated on meshes two and four times as fine. For longer waves than were calculated, both are taken to fall as the square of the frequency. What the full solution of the Boltzmann equation adds to the relaxation times' result was taken from a mesh of 2,025 wavevectors, and the tunnelling between branches was added."], "known_error": "This method missed our pass mark against measurements at 300 K. For 11 impurities that give few free carriers, r²SCAN's added thermal resistivity is typically off by a factor of 1.6, either way, where the mark was 1.5. The worst three are off by 2.5 to 3, and the conductivity itself typically by 22%. Of 21 pairs of their samples that differ clearly, 15 are in the right order. A twelfth impurity gave no result. It's much worse for dopants that give free carriers. For five in Si, 3C-SiC and GaN, the measured added resistivity is typically four times r²SCAN's, and can be far more, probably because the carriers' own scattering is left out. So these values aren't those of a crystal with that many free carriers. The change in the force constants is cut off beyond the nearest atoms, in every method alike. Against r²SCAN's own forces for a frozen sound wave, on ten dopants, that put the bonds' part of the scattering off by about 10% in the middle of the acoustic band, and by a typical factor of 1.5 (2.7 at worst) at the lowest frequencies tested, either way. Against published calculations of 12 defects, r²SCAN's added resistivity is within 40% for nine. For three shallow dopants it's about two to four times smaller than theirs, which we haven't explained."}, "results": {"r²SCAN": {"mean_conductivity_at_300_K_without_free_carriers_W_per_m_K": {"pure": 114, "1e17 per cm³": 113, "1e18 per cm³": 108, "1e19 per cm³": 77.6, "1e20 per cm³": 29.9, "1e21 per cm³": 8.45}, "defects_per_cm3_that_lower_it_by": {"a tenth": 2e+18, "half": 2.5e+19}, "with_1e20_defects_per_cm3": {"fall_at_300_K_percent": 74, "added_thermal_resistivity_at_300_K_m_K_per_kW": 25, "other_conductivities_W_per_m_K": {"across c, at 300 K": {"pure": 111, "with_defects": 29.2}, "along c, at 300 K": {"pure": 120, "with_defects": 31.2}, "at 200 K": {"pure": 196, "with_defects": 37.6}, "at 400 K": {"pure": 78.2, "with_defects": 25.3}, "at 600 K": {"pure": 46.4, "with_defects": 19.6}, "with boundaries that limit free paths to 20 nm, at 300 K": {"pure": 12.7, "with_defects": 7.4}, "with boundaries that limit free paths to 100 nm, at 300 K": {"pure": 35.3, "with_defects": 12.7}, "with boundaries that limit free paths to 1000 nm, at 300 K": {"pure": 80.0, "with_defects": 19.8}}, "below_which_half_of_the_heat_is_carried_by_relaxation_times_at_300_K": {"frequency_THz": {"pure": 2.7}, "free_path_nm": {"pure": 260}}, "mean_scattering_rates_of_phonons_at_300_K_per_ns": {"0.5 THz": {"by_the_defects": 0.16, "in_the_pure_crystal": 1.4}, "1 THz": {"by_the_defects": 2.5, "in_the_pure_crystal": 3.0}, "1.5 THz": {"by_the_defects": 14, "in_the_pure_crystal": 5.3}, "2 THz": {"by_the_defects": 62, "in_the_pure_crystal": 11}, "3 THz": {"by_the_defects": 100, "in_the_pure_crystal": 38}, "4 THz": {"by_the_defects": 120, "in_the_pure_crystal": 25}}}, "lowest_resonance": {"frequency_THz": 2.4}, "the_neighbours_of_the_empty_site": [{"to": "3 N", "distance_Å": 2.3}, {"to": "1 N", "distance_Å": 2.91}], "In's_neighbours_in_the_pure_crystal": [{"to": "3 N", "distance_Å": 2.16, "stretching_constant_eV_per_Å2": 7.0}, {"to": "1 N", "distance_Å": 2.17, "stretching_constant_eV_per_Å2": 6.5}]}, "HSE06": {"mean_conductivity_at_300_K_without_free_carriers_W_per_m_K": {"pure": 128, "1e17 per cm³": 127, "1e18 per cm³": 121, "1e19 per cm³": 86.8, "1e20 per cm³": 33.7, "1e21 per cm³": 9.72}, "defects_per_cm3_that_lower_it_by": {"a tenth": 2e+18, "half": 2.5e+19}, "with_1e20_defects_per_cm3": {"fall_at_300_K_percent": 74, "added_thermal_resistivity_at_300_K_m_K_per_kW": 22, "other_conductivities_W_per_m_K": {"across c, at 300 K": {"pure": 126, "with_defects": 33.2}, "along c, at 300 K": {"pure": 132, "with_defects": 34.7}, "at 200 K": {"pure": 221, "with_defects": 42.8}, "at 400 K": {"pure": 87.6, "with_defects": 28.4}, "at 600 K": {"pure": 52.0, "with_defects": 22.0}, "with boundaries that limit free paths to 20 nm, at 300 K": {"pure": 13.3, "with_defects": 7.76}, "with boundaries that limit free paths to 100 nm, at 300 K": {"pure": 37.6, "with_defects": 13.5}, "with boundaries that limit free paths to 1000 nm, at 300 K": {"pure": 87.7, "with_defects": 21.4}}, "below_which_half_of_the_heat_is_carried_by_relaxation_times_at_300_K": {"frequency_THz": {"pure": 2.8}, "free_path_nm": {"pure": 280}}, "mean_scattering_rates_of_phonons_at_300_K_per_ns": {"0.5 THz": {"by_the_defects": 0.13, "in_the_pure_crystal": 1.1}, "1 THz": {"by_the_defects": 2.1, "in_the_pure_crystal": 2.6}, "1.5 THz": {"by_the_defects": 12, "in_the_pure_crystal": 4.8}, "2 THz": {"by_the_defects": 48, "in_the_pure_crystal": 9.6}, "3 THz": {"by_the_defects": 100, "in_the_pure_crystal": 38}, "4 THz": {"by_the_defects": 110, "in_the_pure_crystal": 25}}}, "lowest_resonance": {"frequency_THz": 2.5}, "the_neighbours_of_the_empty_site": [{"to": "3 N", "distance_Å": 2.3}, {"to": "1 N", "distance_Å": 2.8}], "In's_neighbours_in_the_pure_crystal": [{"to": "4 N", "distance_Å": 2.16, "stretching_constant_eV_per_Å2": 6.9}]}, "PBEsol": {"mean_conductivity_at_300_K_without_free_carriers_W_per_m_K": {"pure": 109, "1e17 per cm³": 108, "1e18 per cm³": 103, "1e19 per cm³": 74.5, "1e20 per cm³": 29.2, "1e21 per cm³": 8.29}, "defects_per_cm3_that_lower_it_by": {"a tenth": 2e+18, "half": 2.6e+19}, "with_1e20_defects_per_cm3": {"fall_at_300_K_percent": 73, "added_thermal_resistivity_at_300_K_m_K_per_kW": 25, "other_conductivities_W_per_m_K": {"across c, at 300 K": {"pure": 106, "with_defects": 28.4}, "along c, at 300 K": {"pure": 115, "with_defects": 30.6}, "at 200 K": {"pure": 188, "with_defects": 36.9}, "at 400 K": {"pure": 74.4, "with_defects": 24.6}, "at 600 K": {"pure": 43.9, "with_defects": 19.0}, "with boundaries that limit free paths to 20 nm, at 300 K": {"pure": 12.3, "with_defects": 7.23}, "with boundaries that limit free paths to 100 nm, at 300 K": {"pure": 33.9, "with_defects": 12.5}, "with boundaries that limit free paths to 1000 nm, at 300 K": {"pure": 76.4, "with_defects": 19.5}}, "below_which_half_of_the_heat_is_carried_by_relaxation_times_at_300_K": {"frequency_THz": {"pure": 2.6}, "free_path_nm": {"pure": 280}}, "mean_scattering_rates_of_phonons_at_300_K_per_ns": {"0.5 THz": {"by_the_defects": 0.16, "in_the_pure_crystal": 1.4}, "1 THz": {"by_the_defects": 2.6, "in_the_pure_crystal": 3.1}, "1.5 THz": {"by_the_defects": 15, "in_the_pure_crystal": 5.5}, "2 THz": {"by_the_defects": 65, "in_the_pure_crystal": 11}, "3 THz": {"by_the_defects": 99, "in_the_pure_crystal": 37}, "4 THz": {"by_the_defects": 110, "in_the_pure_crystal": 23}}}, "lowest_resonance": {"frequency_THz": 2.4}, "the_neighbours_of_the_empty_site": [{"to": "3 N", "distance_Å": 2.25}, {"to": "1 N", "distance_Å": 2.85}], "In's_neighbours_in_the_pure_crystal": [{"to": "4 N", "distance_Å": 2.16, "stretching_constant_eV_per_Å2": 6.8}]}}, "agreement": "At 300 K, 1e20 of these defects per cm³ lower the mean conductivity by 74% in r²SCAN, 74% in HSE06 and 73% in PBEsol. So the methods agree closely on the added resistivity, whose largest value is 1.15 times the smallest. The lowest resonance is at 2.4 THz in r²SCAN, 2.5 THz in HSE06 and 2.4 THz in PBEsol.", "structure": {"host": {"cell_in_Å": {"r²SCAN": {"a": 3.552, "c": 5.729}, "HSE06": {"a": 3.541, "c": 5.712}, "PBEsol": {"a": 3.538, "c": 5.716}}, "sites_in_r²SCAN": [["In", "2b", 0.3333, 0.6667, -0.0022], ["N", "2b", 0.3333, 0.6667, 0.3772]], "starting_structure": "a measured one from the Crystallography Open Database"}, "nearby_atoms_in_r²SCAN_in_Å_from_the_empty_site_with_x_along_a_and_y_in_the_plane_of_a_and_b": [["N", 0.0, 2.19, -0.72], ["N", -1.89, -1.09, -0.72], ["N", 1.9, -1.09, -0.73], ["N", 0.0, 0.0, 2.91], ["In", 1.75, -1.01, -2.8], ["In", 0.0, 2.02, -2.8], ["In", -1.75, -1.01, -2.8], ["In", 1.8, -1.04, 2.83], ["In", -1.75, 3.04, -0.02], ["In", 0.0, 2.07, 2.83], ["In", 1.76, -3.04, -0.02], ["In", 3.51, -0.01, -0.02], ["In", 1.75, 3.04, -0.02], ["In", -3.51, -0.01, -0.02], ["In", -1.8, -1.04, 2.83], ["In", -1.76, -3.03, -0.02], ["N", 0.0, 0.0, -3.6]]}, "notes": {"on all the methods": ["These values are for this defect alone, spread at random, with no clusters or precipitates. The higher concentrations may be far more than the crystal can dissolve.", "A charged defect comes with free carriers or with other defects that balance its charge, and their own scattering is left out, as is any heat that carriers conduct. For a shallow dopant, the free carriers can scatter more than the dopant does.", "The charge's pull on the ions is included only within the supercell. In 16 tests in r²SCAN, carrying it on to 11 Å by Coulomb's law typically raised the added resistivity by about 10% (from −4 to +21%), so it's probably a little low here, unless other charges screen that pull. The rates at the lowest frequencies typically rose by half, and at most nearly threefold, while some others fell. In 56 more tests it moved the lowest resonance by over 10% in about a tenth, and at most by a factor of two.", "Spin–orbit coupling is left out.", "In r²SCAN, the added resistivity at 1e20 per cm³ changes by 2.5% without the finest mesh of wavevectors, by relaxation times, and by 11% if the second neighbours' own force constants come from the strain alone.", "The pure crystal's band gap closes, or nearly so, at Γ in PBEsol. The supercells' k-points avoid Γ, and have a gap.", "The pure crystal's own force constants and scattering rates were calculated once beforehand, in 780 core-hours, which the runs below leave out.", "VASP prints its BRMIX warning once in a charged cell's first, rough run, since that starts from neutral atoms' density. That one is harmless."]}, "run_times": ["r²SCAN relaxation in VASP, 10 runs (71 to 191 atoms): 196 to 2,887 s each on 32 vCPUs (AMD EPYC, Intel Xeon).", "r²SCAN relaxation in VASP (71 atoms): 142 s on 16 vCPUs (AMD EPYC).", "r²SCAN force constants in VASP, 2 runs (71 atoms): 1,446 to 1,466 s each on 16 vCPUs (AMD EPYC).", "the change in the force constants, and the supercell's stability, 4 runs: 1 to 2 s each on 4 vCPUs (AMD EPYC, Intel Xeon).", "r²SCAN force constants in VASP, 4 runs (191 atoms): 4,026 to 5,808 s each on 32 vCPUs (AMD EPYC, Intel Xeon).", "the T-matrix, and the Boltzmann equation in phono3py, 3 runs: 172 to 180 s each on 16 vCPUs (AMD EPYC, Intel Xeon).", "the scattering's phase shifts, for any resonances, 3 runs: 46 to 113 s each on 16 vCPUs (AMD EPYC).", "HSE06 relaxation in VASP (71 atoms): 902 s on 32 vCPUs (AMD EPYC).", "HSE06 force constants in VASP, 3 runs (71 atoms): 1,959 to 2,236 s each on 32 vCPUs (AMD EPYC).", "PBEsol relaxation in VASP (71 atoms): 333 s on 16 vCPUs (AMD EPYC).", "PBEsol force constants in VASP (71 atoms): 1,081 s on 16 vCPUs (AMD EPYC)."]}